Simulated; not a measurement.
{"formula": "RbK4Br5", "space_group": "I4/mmm", "property": "orbital make-up of the electronic states", "method": {"name": "r²SCAN+rVV10, with Löwdin's projections of the states", "program": "our DFT code", "known_error": "In our tests on 61 crystals, our DFT code and VASP agreed within 0.05 eV on a centre and 1 point on a share nine times in ten, but another choice of orbitals often changes a share by 10 to 60% of itself, and typically moves a centre by 0.1 eV, or by 0.3 for an early metal's d and 0.7 for a metal's p."}, "notes": ["Our DFT code projects the states on free atoms' orbitals, made orthogonal by Löwdin's method, and our own script averages over energy, so counts and shares are approximate.", "A shell's centre is the mean energy of the middle 80% of its filled states, over all its element's atoms, and its marks are the means around their 10% and 90% points. Its count includes its share of the bonds, so a formally empty shell has one too.", "Energies are from the valence-band top, and states are counted down to −17 eV. A shell may have gaps between its marks, so its centre is a mean and needn't be a level. Weight in a distant band can pull a mark far out, and the centre too.", "The shares of the highest filled and the lowest empty state are means over any states that are degenerate with them. Those within 0.3 eV can differ, since a flatter band nearby can outweigh that state.", "These states are calculated without spin–orbit coupling, which would split Br 4p and Rb 4p.", "The remaining notes are on the crystal's structure and ground state.", "The gap of a halide in r²SCAN+rVV10 is typically 25 to 35% too narrow, by our tests."], "caution": "Some of these results are doubtful; see the notes after them.", "structure": {"cell": {"a": 4.676, "c": 33.008}, "sites": [["Rb", "2a", 0, 0, 0], ["K", "4e", 0, 0, 0.2009], ["K", "4e", 0, 0, 0.3989], ["Br", "2b", 0, 0, 0.5], ["Br", "4e", 0, 0, 0.1024], ["Br", "4e", 0, 0, 0.2998]], "relaxed_in": "r²SCAN+rVV10", "starting_structure": "a calculated one from the Alexandria database"}, "values": {"filled_shells": {"Rb 4p": {"electrons_per_atom": 6.0, "centre_eV": -8.57, "lower_mark_eV": -8.7, "upper_mark_eV": -8.5}, "K 3p": {"electrons_per_atom": 6.0, "centre_eV": -11.47, "lower_mark_eV": -11.6, "upper_mark_eV": -11.3}, "Br 4p": {"electrons_per_atom": 5.8, "centre_eV": -0.47, "lower_mark_eV": -0.9, "upper_mark_eV": -0.2}}, "shares_within_0.3_eV_of_the_valence_band_top_percent": {"Br 4p": 99, "the rest": 1}, "shares_within_0.3_eV_of_the_conduction_band_bottom_percent": {"Br 4p": 2, "the rest": 98}, "shares_of_the_highest_filled_state_percent": {"Br 4p": 99, "the rest": 1}, "shares_of_the_lowest_empty_state_percent": {"the rest": 100}}, "ground_state": {"method": "r²SCAN+rVV10", "program": "our DFT code", "energy_above_hull_meV_per_atom": 5, "magnetic_order": "none"}, "notes_on_the_results": {"notes": ["The highest energy at which Rb 4p holds most of the states is −8.43 eV, and the next band begins 7.20 eV above that. The highest energy at which K 3p holds most of the states is −11.23 eV, and the next band begins 2.50 eV above that.", "The rest of the states lies in shells that aren't named, such as most elements' outer s, or in no orbital, as between the atoms. At the conduction-band bottom it is so large that the named shells are a poor description. Most metals' empty p shells aren't projected on, so their neighbours' counts and shares take in part of that weight."]}, "run_times": {"this_property": ["Our DFT code, r²SCAN+rVV10 single point with density of states (10 atoms, 6×6×6 k-mesh, 12×12×12 k-mesh for the density of states): 26 s on 16 vCPUs (Intel Xeon)."]}}